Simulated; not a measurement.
{"formula": "LiAlO2", "space_group": "P4_12_12", "property": "the elastic constants, and the bulk, shear and Young's moduli, in a hybrid", "method": {"name": "small strains in a hybrid, starting from the crystal as relaxed in B3LYP", "program": "dft", "run_in": "B3LYP", "as_run": ["The DFT code strained the relaxed crystal in B3LYP. Its stresses are corrected for a coarse k-mesh by runs of r²SCAN."], "in_general": "The crystal is strained slightly along each independent direction, in the hybrid that relaxed it and its own magnetic order. Each cell's atoms are relaxed on a coarse k-mesh, and r²SCAN's change of stress on a fine one corrects for that, except in a magnetic or correlated insulator, or where a strain nearly closes r²SCAN's gap. The moduli are Hill's means at 0 K. The DFT code relaxes the crystal and each strained cell's atoms, and gives the stresses. Our own scripts combine them and fit the constants."}, "notes": ["The DFT code strained the relaxed crystal in B3LYP. Its stresses are corrected for a coarse k-mesh by runs of r²SCAN."], "structure": {"cell": {"a": 5.201, "c": 6.243}, "sites": [["Li", "4a", 0.1855, 0.1855, 0], ["Al", "4a", 0.8241, 0.8241, 0], ["O", "8b", 0.1622, 0.7915, 0.978]], "relaxed_in": "B3LYP", "starting_structure": "a measured one from the Crystallography Open Database"}, "values": {"bulk_modulus_in_GPa": 99, "shear_modulus_in_GPa": 59, "Young's_modulus_in_GPa": 148}, "notes_on_the_results": {"notes": ["Elastic constants in GPa (atoms relaxed under strains of about 1%, x along a and y in the plane of a and b): C₁₁ = 156, C₁₂ = 66.4, C₁₃ = 65.9, C₃₃ = 181, C₄₄ = 66.5, C₆₆ = 68.3.", "A polycrystal, by Hill's mean: bulk modulus 98.5 GPa, shear modulus 59.0 GPa, Young's modulus 148 GPa, Poisson's ratio 0.25.", "Held at the hybrid's lattice and not its own, and with its atoms relaxed, r²SCAN gives a bulk modulus of 95.0 GPa and a shear modulus of 55.6 GPa."]}, "run_times": {"this_calculation": ["r²SCAN relaxation in a fixed cell for the elastic constants (16 atoms, 108 k-points, 3 steps): 14 s on 4 vCPUs (Intel Xeon).", "r²SCAN relaxation in a fixed cell for the elastic constants, 4 runs (16 atoms, 108 k-points): from 7 s (4 steps) to 12 s (5 steps) on 16 vCPUs, summing to 39 s.", "B3LYP relaxation in a fixed cell for the elastic constants, 4 runs (16 atoms, 3×3×3 k-mesh): from 10 s (3 steps) to 17 s (4 steps) on 16 vCPUs, summing to 55 s.", "r²SCAN single point for the elastic constants, 8 runs (16 atoms): from 5 s (3×3×3 k-mesh) to 10 s (108 k-points) on 4 vCPUs, summing to 58 s.", "Together these used 30 vCPU-minutes."]}}